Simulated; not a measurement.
{"formula": "Cd3PuO6", "space_group": "P-1", "property": "magnetic ground state among collinear orders", "method": {"name": "r²SCAN+U (U = 1 eV on Pu)", "program": "dft", "known_error": "Our tests don't give its error for the magnetic order of a compound of Np or Pu, and it can choose the wrong order, or give one to a crystal that really has none."}, "notes": ["The moments are spins alone, and a site's is that within a sphere whose radius is about 0.4 of its atom's shortest bond.", "A label such as Pu2 counts that element's sites, in the structure's order.", "The values with spin–orbit coupling rest on a further run, with no atom moved and the spins started along c. All the others leave it out. A small change in an actinide's spin doesn't show that the coupling matters little.", "The moments on plutonium are the spins alone, without the orbital moment, which opposes the spin and is usually as large or larger. The real moments on plutonium, and their order, may be quite different, or they may vanish."], "caution": "Some of these results are doubtful; see the notes after them.", "structure": {"cell": {"a": 6.513, "b": 6.583, "c": 6.826, "alpha": 91.91, "beta": 90.71, "gamma": 90.22}, "sites": [["Cd", "2i", 0.0619, 0.5626, 0.2417], ["Cd", "2i", 0.2481, 0.0482, 0.5092], ["Cd", "2i", 0.4348, 0.7357, 0.9285], ["Pu", "1a", 0, 0, 0], ["Pu", "1h", 0.5, 0.5, 0.5], ["O", "2i", 0.0238, 0.9027, 0.3039], ["O", "2i", 0.0826, 0.6967, 0.9182], ["O", "2i", 0.2116, 0.4368, 0.5428], ["O", "2i", 0.2856, 0.0721, 0.9977], ["O", "2i", 0.4182, 0.5656, 0.2072], ["O", "2i", 0.4647, 0.8127, 0.6061]], "relaxed_in": "r²SCAN+U (U = 1 eV on Pu)", "starting_structure": "a calculated one from the Alexandria database"}, "values": {"magnetic_order": "antiferromagnetic", "kind_of_order_is_decided_in_this_method": true, "net_moment_μB_per_formula_unit": 0.0, "site_moments_μB": {"Pu2": [2.08, -2.08], "Pu1": [2.0, -2.0], "O6": [0.04, -0.04], "O5": [0.08, -0.08], "O3": [0.13, -0.13], "O2": [0.08, -0.08], "O4": [0.11, -0.11]}, "with_spin_orbit": {"sizes_of_spin_moments_μB": {"Pu": 1.86}}, "without_it_on_the_same_k_points": {"sizes_of_spin_moments_μB": {"Pu": 2.04}}, "list_of_orders": [{"order": "the ground state's order (spins opposed in all of the Pu1–Pu2 pairs at 5.66 Å, none at 5.72 Å, none at 5.80 Å, all at 5.83 Å and all of the Pu2–Pu2 pairs at 6.58 Å)", "energy_meV_per_magnetic_atom": -1.4}, {"order": "spins opposed in half of the Pu1–Pu2 pairs at 5.66 Å, half at 5.72 Å, half at 5.80 Å, half at 5.83 Å and none of the Pu2–Pu2 pairs at 6.58 Å", "energy_meV_per_magnetic_atom": -0.6}, {"order": "spins opposed in none of the Pu1–Pu2 pairs at 5.66 Å, all at 5.72 Å, none at 5.80 Å, all at 5.83 Å and none of the Pu2–Pu2 pairs at 6.58 Å", "energy_meV_per_magnetic_atom": -0.5}, {"order": "parallel spins", "energy_meV_per_magnetic_atom": 0}]}, "ground_state": {"method": "r²SCAN+U", "program": "dft", "energy_above_hull_meV_per_atom": 60}, "notes_on_the_results": {"notes": ["By their coarse meshes of k-points, the list's energies can be several meV off.", "The crystal's relaxation began in space group R-3 with 20 atoms in the primitive cell, and didn't keep that symmetry.", "Spins are opposed in all of the Pu1–Pu2 pairs at 5.66 Å and in none at 5.72 Å. The spins form alternating (110) layers, 4.6 Å apart.", "This is the lowest state found from 13 collinear starts. The list's distances and energies, per Pu, are from rougher runs with fewer k-points, on the structure relaxed from parallel spins. With the full k-points, and relaxed only where that promised a gain, this state lies 1.4 meV per Pu below parallel spins. Relaxing this order promised next to no gain, so its structure is the one to which the parallel start relaxed. The list leaves out further states, from −0.3 up.", "The electrons with a U may settle in several states, and this is the lowest that a search found in this cell. The orbitals with a U have less symmetry than the starting structure, and the atoms were free to follow. An order of f orbitals can distort a crystal far more here than it really does."]}}